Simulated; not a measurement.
{"formula": "Ba2YInSe5", "space_group": "Cmc2_1", "property": "relaxed structure and ground state", "method": {"name": "PBE0", "program": "dft", "in_general": "The crystal is relaxed with density functional theory in a plane-wave PAW code, using PBE0, a hybrid functional with a quarter of exact exchange, with spin. DFT starts from a learned potential's guess (PET-MAD or PET-OMat) where that lies near the starting structure, and from the starting structure too where the guess goes far. A few collinear magnetic orders are tried wherever a moment survives, and the relaxation keeps the starting symmetry unless such an order lowers it. All this is at 0 K, for perfectly ordered crystals, without zero-point energy, spin–orbit coupling, a Hubbard U or long-range dispersion forces. Here r²SCAN relaxes each crystal first and searches its magnetic orders. PBE0 then relaxes it again on a coarser k-mesh, and its energy is corrected to the usual mesh by the change that r²SCAN shows between the two. In HSE06, where we tested it, that leaves an error of about 2 meV per atom in an insulator, and up to 20 in a metal. Where both functionals give a crystal no moments and a gap of over 0.15 eV, and r²SCAN shows that the coarser mesh displaces its structure, that is corrected in the same way."}, "values": {"volume_Å3_per_atom": 30.33, "density_g_per_cm3": 5.31, "formation_energy_eV_per_atom": -1.88, "band_gap_eV": 2.76, "least_direct_gap_eV": 2.76, "magnetic_order": "none"}, "structure": {"cell": {"a": 4.277, "b": 19.009, "c": 13.43}, "sites": [["Ba", "4a", 0, 0.1178, 0], ["Ba", "4a", 0, 0.1316, 0.3656], ["Y", "4a", 0, 0.2106, 0.6608], ["In", "4a", 0, 0.4453, 0.244], ["Se", "4a", 0, 0.0512, 0.6318], ["Se", "4a", 0, 0.2908, 0.0215], ["Se", "4a", 0, 0.3122, 0.3089], ["Se", "4a", 0, 0.3552, 0.6796], ["Se", "4a", 0, 0.4962, 0.9124]], "relaxed_in": "PBE0", "starting_structure": "a measured one from the Crystallography Open Database", "before_relaxation": {"space_group": "Cmc2_1", "cell": {"a": 4.252, "b": 18.74, "c": 13.271}, "sites": [["Ba", "4a", 0, 0.1171, 0], ["Ba", "4a", 0, 0.1325, 0.3682], ["Y", "4a", 0, 0.211, 0.6635], ["In", "4a", 0, 0.4481, 0.2447], ["Se", "4a", 0, 0.0502, 0.6319], ["Se", "4a", 0, 0.291, 0.0235], ["Se", "4a", 0, 0.313, 0.3119], ["Se", "4a", 0, 0.357, 0.6816], ["Se", "4a", 0, 0.4951, 0.9156]]}}, "measured": ["Measured at 153 K: a = 4.252 Å, b = 18.740 Å and c = 13.271 Å (Yin et al., Inorganic Chemistry, 2012; COD 4329518). The relaxed volume is 3.2% larger. In the measured cell, the relaxed fractional coordinates put every atom within 0.06 Å of its measured place."], "notes_on_the_results": {"notes": ["Relaxed Ba₂YInSe₅: space group Cmc2_1, 18 atoms in the primitive cell, 30.33 Å³ per atom, 5.31 g/cm³", "Neighbours: Ba1 and Ba2 have 8 Se at 3.26 to 3.89 Å. Y has 6 Se at 2.76 to 3.05 Å [YSe₆ octahedron, uneven bonds, angles 84 to 98°]. In has 4 Se (1 at 2.52, 2 at 2.62 and 1 at 2.68 Å) [InSe₄, with angles of 97, 102, 110 and 120°]. Se1 has 2 In at 2.62 Å (110° apart), 1 Y at 3.05 Å and 2 Ba at 3.67 and 3.89 Å. Se2 has 2 Y at 2.84 Å (98° apart) and 3 Ba (1 at 3.30 and 2 at 3.34 Å). Se3 has 1 In at 2.68 Å, 2 Y at 2.95 Å and 3 Ba (1 at 3.52 and 2 at 3.60 Å). Se4 has 1 Y at 2.76 Å and 4 Ba (2 at 3.26 and 2 at 3.30 Å). Se5 has 1 In at 2.52 Å and 4 Ba (2 at 3.30 and 2 at 3.36 Å). The shortest Y–In distance is 3.82 Å.", "Formation energy: −1.880 eV per atom, from bcc Ba (space group Im-3m), hcp Y (space group P6_3/mmc, ferromagnetic in the lowest state that our search found in PBE0, unlike the real metal), tetragonal In (space group I4/mmm) and trigonal Se (space group P3_121).", "Magnetism: no moments.", "r²SCAN had relaxed the crystal to 30.42 Å³ per atom.", "Band gap (PBE0): 2.76 eV, direct, at Γ. On this structure r²SCAN's gap is 1.68 eV, and direct."]}, "run_times": {"this_calculation": ["r²SCAN single point, 4 runs (18 atoms): from 28 s (10 k-points) to 60 s (80 k-points) on 4 vCPUs (AMD EPYC), summing to 3.4 min.", "r²SCAN relaxation (18 atoms, 20 k-points, 6 steps): 21 s on 16 vCPUs (AMD EPYC).", "PBE0 relaxation (18 atoms, 10 k-points, 6 steps): 2.3 min on 16 vCPUs (Intel Xeon).", "r²SCAN single point with band energies (18 atoms, 20 k-points, bands at 54 k-points): 28 s on 16 vCPUs (AMD EPYC).", "r²SCAN single point with band energies (18 atoms, 20 k-points, bands at 5 k-points): 38 s on 4 vCPUs (AMD EPYC).", "PBE0 single point (18 atoms, 20 k-points): 20 s on 32 vCPUs (AMD EPYC).", "Together these used 77 vCPU-minutes."]}}